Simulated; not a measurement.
{"material": "amorphous Si₁₃Se₆₈S₁₉", "family": "selector and phase-change alloys", "design": {"base": "Se", "second": "Si", "second_percent": 13, "third": "S", "third_percent": 19, "fourth": null, "fourth_percent": 0}, "nominal_atomic_percent": {"S": 19.0, "Se": 68.0, "Si": 13.0}, "method": "A learned potential (a NEP) cooled 6 melts of about 100 atoms (starting temperature 1200 K) at 0.7 K/ps, under 0.3 GPa, and another, PET-MAD, annealed them. r²SCAN+rVV10 then relaxed each glass's atoms and volume at 0 K. The melts were cooled under a load, which was chosen to bring six trial glasses near their measured densities. So fast a quench leaves more disorder than a real glass has, and the composition may really crystallise or unmix. VASP then calculated the cells in r²SCAN+rVV10 at one k-point, without spin. A cell counts as relaxed if no force is over 0.15 eV/Å. A learned potential proposes how the ions follow a strain or a field, and directions in which it slides are pinned. That can leave one cell's modulus a fifth too high. The moduli are Voigt's averages, an upper bound. Neighbours are counted within 0.4 Å of the sum of their covalent radii but not across four-membered rings, and their means are over the atoms. The mean bond length averages each kind of bond's median. The formation energy is from the elements' crystals and molecules, whose runs had their own cutoff and k-meshes, with no correction. The electrons' responses are plain r²SCAN's. The spectrum is of independent electrons on a finer mesh, with the empty bands raised by HSE06's shift. Tauc's line is fitted where α is 100,000 to 400,000 per cm. The index is at 1550 nm, from that spectrum alone. The index leaves out the defects' absorption, below the Tauc gap or under 0.25 eV in r²SCAN. A nearly gapless cell's index can be a fifth from the others'.", "check_against_measurements": {"summary": "Against measurements on chalcogenide films and glasses, this method's mean error, and its root-mean-square error in a change, were: density 3% low and 4% (32 cases, and 1 with no value); Young's modulus 14% low and 20% (32 cases); index 7% high and 11% (18 cases); dielectric constant κ 4% high and 24% (8 cases, and 2 with no value); Tauc gap 22% low and 29% (27 cases). Over amorphous materials of all sorts, they were 1% high and 2% for 50 bond lengths, and 1% high and 13% for 53 coordination numbers. Between like materials the Tauc gap did no better than predicting no change. There were too few cases to judge dielectric constant κ. No formation energy or thermal conductivity was compared.", "properties": {"density": {"bar": "met", "least_change_taken_as_resolved": "10%"}, "Young's modulus": {"bar": "missed, with an error in a change of 20%, against a bar of 13% and 44% for predicting no change", "least_change_taken_as_resolved": "22%"}, "refractive index": {"bar": "missed, with an error in a change of 11%, against a bar of 3.5% and 22% for predicting no change", "least_change_taken_as_resolved": "13%"}, "mean bond length": {"bar": "missed, with an error in a change of 2.7% among films, against a bar of 2% and 22% for predicting no change", "least_change_taken_as_resolved": "4%"}, "mean coordination number": {"bar": "missed, with an error in a change of 13% (15% among films), against a bar of 10% and 69% for predicting no change", "least_change_taken_as_resolved": "17%"}}, "failed": {"Tauc gap, between like materials": "an error in a change of 29%, against a bar of 9% and 24% for predicting no change"}}, "remarks": ["Tauc's line is fitted to the cells' mean r²SCAN spectrum of independent electrons, raised by that much, where α is 100,000 to 400,000 cm⁻¹."], "density_g_per_cm3": {"mean": 3.468, "standard_error": 0.04, "cells": 6}, "youngs_modulus_gpa": {"mean": 11.231, "standard_error": 0.643, "cells": 6}, "refractive_index": {"mean": 2.34, "standard_error": 0.038, "cells": 4}, "static_dielectric_constant": {"mean": 6.904, "standard_error": 0.407, "cells": 4}, "tauc_gap_ev": {"mean": 1.617, "standard_error": 0.059, "cells": 4}, "mean_coordination": {"mean": 2.267, "standard_error": 0.004, "cells": 6}, "mean_bond_length_angstrom": {"mean": 2.277, "standard_error": 0.0, "cells": 6}, "formation_energy_ev_per_atom": {"mean": -0.132, "standard_error": 0.003, "cells": 6}, "reuss_lower_bound_on_youngs_modulus_gpa": 9.359, "neighbours": {"S": {"S": {"number": 0.088, "median_distance_angstrom": 2.07}, "Se": {"number": 0.798, "median_distance_angstrom": 2.216}, "Si": {"number": 1.114, "median_distance_angstrom": 2.141}}, "Se": {"S": {"number": 0.223, "median_distance_angstrom": 2.216}, "Se": {"number": 1.333, "median_distance_angstrom": 2.358}, "Si": {"number": 0.453, "median_distance_angstrom": 2.288}}, "Si": {"S": {"number": 1.628, "median_distance_angstrom": 2.141}, "Se": {"number": 2.372, "median_distance_angstrom": 2.288}}}, "spectrum": {"note": "Near and below the gap it includes the defect states that so fast a quench leaves.", "photon_energy_ev": [0.6, 1.1, 1.6, 2.1, 2.6, 3.1, 3.6, 4.1, 4.6], "epsilon_2": [0.0, 0.0, 0.028, 0.617, 2.264, 3.851, 4.752, 5.306, 5.333]}, "notes_on_the_results": {"remarks": ["HSE06's highest filled and lowest empty levels at Γ, which may be a defect's, lie 2.01, 2.14, 2.05, 1.46 eV apart in the cells. It puts the six levels on each side of the gap 0.66 eV further apart, on average, than r²SCAN does.", "The cells' own indices are 2.369, 2.284, 2.271, 2.431, and those cells' mean density is 3.486 g/cm³."]}, "run_times": ["melt and quench on a learned NEP in LAMMPS, and an anneal on PET-MAD-S 1.6, 6 runs (100 atoms): 1,001 to 1,300 s each on 4 vCPUs (AMD EPYC).", "r²SCAN+rVV10 relaxation in VASP, 6 runs (100 atoms): 644 to 3,595 s each on 16 vCPUs (AMD EPYC, Intel Xeon).", "r²SCAN response to a field in VASP, 4 runs (100 atoms): 1,930 to 2,475 s each on 16 vCPUs (AMD EPYC).", "r²SCAN+rVV10 force constants in VASP, 4 runs (100 atoms): 571 to 1,248 s each on 16 vCPUs (AMD EPYC, Intel Xeon).", "r²SCAN+rVV10 elastic constants in VASP, 6 runs (100 atoms): 1,049 to 1,525 s each on 16 vCPUs (AMD EPYC).", "HSE06 levels in VASP, 4 runs (100 atoms): 185 to 343 s each on 16 vCPUs (AMD EPYC).", "r²SCAN optical spectrum in VASP, 4 runs (100 atoms): 672 to 1,156 s each on 16 vCPUs (AMD EPYC)."]}